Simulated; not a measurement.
{"material": "amorphous Si₆₉Al₃₁ oxide", "family": "silicate glasses and oxynitrides", "design": {"base": "Si", "second": "Al", "second_percent": 31, "third": null, "third_percent": 0, "fourth": null, "fourth_percent": 0, "nitrogen": 0}, "nominal_atomic_percent": {"Al": 10.9, "O": 64.85, "Si": 24.25}, "method": "One cell of this glass, which learned potentials quenched from the melt and DFT then relaxed. One cell's values scatter about the glass's. Springs kept the hot anions from pairing. So fast a quench leaves more disorder than a real glass has, and the composition may really crystallise or unmix. VASP then calculated the cells in r²SCAN+rVV10 at one k-point, without spin. A cell counts as relaxed if no force is over 0.15 eV/Å. A learned potential proposes how the ions follow a strain or a field, and directions in which it slides are pinned. That can leave one cell's modulus a fifth too high. The moduli are Voigt's averages, an upper bound. Neighbours are counted within 1.32 times the cation's usual distance to its three nearest anions, and their means are over the cations. The mean bond length averages each kind of bond's median. The formation energy is from the elements' crystals and molecules, whose runs had their own cutoff and k-meshes, with no correction. The electrons' responses are plain r²SCAN's. The spectrum is of independent electrons on a finer mesh, with the empty bands raised by HSE06's shift. Tauc's line is fitted where α is 30,000 to 200,000 per cm, and no gap is given where it ends well below the cells' lowest transitions. The index is at 633 nm, from ε∞ in a finite field, with that spectrum's dispersion.", "check_against_measurements": {"summary": "Against measurements on dense films and bulk glasses of oxides and oxynitrides, this method's mean error, and its root-mean-square error in a change, were: density 1% low and 5% (45 cases); Young's modulus 18% low and 21% (29 cases); index 1% high and 3% (34 cases); dielectric constant κ 3% low and 37% (76 cases); Tauc gap 13% low and 23% (31 cases, and 1 with no value). Over amorphous materials of all sorts, they were 1% high and 2% for 50 bond lengths, and 1% high and 13% for 53 coordination numbers. No formation energy or thermal conductivity was compared.", "properties": {"density": {"bar": "met", "least_change_taken_as_resolved": "12%"}, "Young's modulus": {"bar": "missed, with an error in a change of 21% (23% among films), against a bar of 11% and 64% for predicting no change", "least_change_taken_as_resolved": "26%"}, "refractive index": {"bar": "missed, with an error in a change of 4.1% among films, against a bar of 3.5% and 19% for predicting no change", "least_change_taken_as_resolved": "7%"}, "dielectric constant κ": {"bar": "missed, with an error in a change of 37% (45% among films), against a bar of 15% and 90% for predicting no change", "least_change_taken_as_resolved": "57%"}, "Tauc gap": {"bar": "missed, with an error in a change of 23%, against a bar of 9% and 39% for predicting no change", "least_change_taken_as_resolved": "26%"}, "mean bond length": {"bar": "missed, with an error in a change of 2.7% among films, against a bar of 2% and 22% for predicting no change", "least_change_taken_as_resolved": "4%"}, "mean coordination number": {"bar": "missed, with an error in a change of 13% (15% among films), against a bar of 10% and 69% for predicting no change", "least_change_taken_as_resolved": "17%"}}}, "atoms_in_the_cell": {"Al": 12, "O": 66, "Si": 24}, "density_g_per_cm3": 2.357, "youngs_modulus_gpa": 87.337, "mean_coordination": 4.028, "mean_bond_length_angstrom": 1.667, "formation_energy_ev_per_atom": -2.966, "static_dielectric_constant": 4.556, "refractive_index": 1.504, "tauc_gap_ev": 6.524, "bulk_modulus_gpa": 57.081, "shear_modulus_gpa": 35.075, "electronic_dielectric_constant": 2.237, "hse06_gap_between_levels_at_gamma_ev": 5.956, "failures": [], "structure_from_the_learned_potential": {"cubic_cell_side_angstrom": 11.326, "positions_angstrom": {"Al": [[1.173, 5.596, 7.484], [8.436, 1.544, 6.295], [5.037, 5.54, 1.899], [3.447, 9.929, 1.733], [6.358, 7.771, 5.758], [11.247, 10.571, 9.003], [7.608, 6.939, 10.963], [2.956, 3.14, 6.655], [2.828, 9.002, 4.925], [6.137, 7.145, 8.73], [4.332, 5.483, 7.049], [2.964, 10.336, 7.821]], "O": [[9.016, 8.198, 11.06], [7.664, 7.064, 4.884], [0.962, 2.55, 6.432], [10.523, 3.308, 4.497], [6.112, 4.223, 1.596], [11.221, 4.87, 6.559], [10.773, 9.601, 7.442], [7.549, 10.424, 0.196], [3.234, 8.094, 10.256], [0.99, 7.333, 7.328], [8.689, 11.252, 6.918], [7.941, 1.464, 4.618], [3.825, 1.919, 10.862], [10.938, 0.221, 3.161], [2.661, 4.935, 6.847], [0.076, 0.804, 8.325], [9.664, 2.613, 6.8], [10.688, 4.211, 2.118], [3.966, 4.906, 3.443], [5.477, 2.015, 8.892], [0.472, 8.136, 10.784], [1.545, 9.873, 9.283], [8.329, 0.657, 2.11], [1.288, 9.723, 4.391], [3.859, 11.263, 8.986], [10.489, 1.67, 1.144], [9.82, 10.354, 9.909], [5.405, 0.432, 4.636], [8.302, 4.25, 3.077], [10.128, 7.553, 8.812], [4.997, 6.385, 5.638], [4.82, 6.117, 8.516], [6.278, 10.413, 2.577], [0.86, 5.173, 9.137], [4.335, 6.234, 0.498], [4.621, 8.886, 1.005], [5.88, 9.194, 4.954], [3.176, 2.823, 4.918], [8.506, 5.474, 6.763], [10.006, 10.296, 1.14], [6.667, 8.039, 7.416], [2.937, 7.336, 4.353], [5.307, 6.863, 3.034], [7.671, 6.201, 9.302], [11.13, 0.25, 5.793], [6.033, 7.71, 10.466], [9.884, 7.588, 6.205], [6.654, 1.978, 6.545], [7.16, 3.875, 8.264], [2.174, 0.185, 6.785], [8.625, 3.535, 0.623], [2.024, 9.616, 0.756], [5.675, 2.978, 4.182], [7.79, 6.026, 1.037], [9.897, 5.8, 4.337], [3.288, 9.18, 6.59], [10.313, 5.965, 10.882], [4.828, 3.752, 6.923], [3.593, 0.277, 1.596], [3.828, 9.834, 3.562], [11.116, 3.521, 10.918], [2.975, 2.339, 8.24], [9.932, 9.797, 4.85], [5.959, 1.194, 0.993], [9.617, 4.432, 8.955], [3.946, 2.698, 2.178]], "Si": [[9.051, 9.912, 11.225], [9.891, 10.464, 6.315], [0.858, 1.003, 6.954], [10.882, 4.741, 9.911], [7.682, 4.49, 1.579], [5.983, 2.951, 7.724], [6.971, 0.027, 1.463], [5.396, 10.275, 3.934], [4.123, 3.241, 3.701], [8.967, 6.446, 5.509], [8.292, 5.014, 8.289], [1.898, 8.943, 10.654], [10.429, 7.469, 10.386], [10.857, 3.413, 6.081], [9.912, 0.397, 1.924], [4.242, 6.457, 4.151], [10.851, 7.895, 7.409], [9.859, 4.414, 3.509], [3.949, 1.527, 9.267], [10.212, 3.239, 0.889], [4.33, 1.548, 1.046], [6.375, 1.699, 4.836], [11.309, 10.565, 4.346], [4.502, 7.722, 11.266]]}}, "structure_relaxed_by_dft": {"cubic_cell_side_angstrom": 11.311, "positions_angstrom": {"Al": [[1.176, 5.609, 7.466], [8.422, 1.553, 6.295], [5.038, 5.518, 1.889], [3.433, 9.91, 1.738], [6.346, 7.761, 5.749], [11.23, 10.568, 8.999], [7.598, 6.929, 10.951], [2.945, 3.147, 6.653], [2.817, 8.986, 4.925], [6.139, 7.145, 8.718], [4.33, 5.484, 7.035], [2.949, 10.311, 7.818]], "O": [[9.001, 8.182, 11.043], [7.646, 7.058, 4.868], [0.968, 2.554, 6.426], [10.513, 3.297, 4.492], [6.098, 4.191, 1.583], [11.211, 4.877, 6.549], [10.753, 9.595, 7.442], [7.528, 10.403, 0.203], [3.237, 8.086, 10.233], [0.995, 7.345, 7.307], [8.67, 11.249, 6.92], [7.936, 1.461, 4.616], [3.81, 1.922, 10.85], [10.922, 0.219, 3.163], [2.661, 4.942, 6.829], [0.08, 0.81, 8.314], [9.648, 2.625, 6.799], [10.675, 4.195, 2.105], [3.968, 4.898, 3.437], [5.466, 2.008, 8.884], [0.475, 8.128, 10.759], [1.546, 9.859, 9.254], [8.319, 0.653, 2.113], [1.277, 9.696, 4.403], [3.851, 11.24, 8.981], [10.482, 1.652, 1.13], [9.802, 10.342, 9.9], [5.388, 0.438, 4.638], [8.287, 4.22, 3.066], [10.116, 7.531, 8.799], [4.996, 6.378, 5.624], [4.823, 6.117, 8.501], [6.26, 10.409, 2.581], [0.877, 5.189, 9.12], [4.331, 6.213, 0.49], [4.606, 8.861, 1.017], [5.855, 9.176, 4.947], [3.174, 2.82, 4.924], [8.486, 5.465, 6.748], [9.99, 10.264, 1.147], [6.665, 8.038, 7.402], [2.934, 7.326, 4.339], [5.31, 6.845, 3.014], [7.666, 6.201, 9.291], [11.12, 0.251, 5.792], [6.028, 7.704, 10.452], [9.865, 7.579, 6.195], [6.641, 1.986, 6.538], [7.158, 3.869, 8.267], [2.186, 0.187, 6.771], [8.621, 3.52, 0.604], [2.017, 9.614, 0.749], [5.671, 2.98, 4.178], [7.77, 6.006, 1.034], [9.879, 5.784, 4.324], [3.282, 9.152, 6.591], [10.311, 5.952, 10.878], [4.821, 3.758, 6.922], [3.608, 0.267, 1.597], [3.806, 9.823, 3.562], [11.119, 3.504, 10.887], [2.963, 2.339, 8.232], [9.904, 9.792, 4.852], [5.954, 1.205, 0.993], [9.622, 4.437, 8.936], [3.937, 2.689, 2.184]], "Si": [[9.03, 9.892, 11.213], [9.872, 10.459, 6.32], [0.869, 1.006, 6.947], [10.888, 4.738, 9.897], [7.671, 4.463, 1.565], [5.976, 2.952, 7.722], [6.959, 0.031, 1.463], [5.373, 10.266, 3.932], [4.116, 3.236, 3.701], [8.949, 6.438, 5.492], [8.29, 5.011, 8.28], [1.899, 8.936, 10.63], [10.416, 7.455, 10.376], [10.846, 3.416, 6.076], [9.903, 0.39, 1.921], [4.243, 6.451, 4.135], [10.832, 7.893, 7.397], [9.846, 4.396, 3.496], [3.938, 1.521, 9.259], [10.209, 3.221, 0.872], [4.325, 1.55, 1.046], [6.368, 1.699, 4.834], [11.289, 10.548, 4.348], [4.5, 7.706, 11.249]]}}, "run_times": ["melt and quench on the learned potential PET-MAD-S 1.6 (with VASP's single points, to correct its pressure), 6 runs (97 to 102 atoms): 2,769 to 5,760 s each on 4 vCPUs (AMD EPYC, Intel Xeon).", "r²SCAN+rVV10 relaxation in VASP, 6 runs (97 to 102 atoms): 228 to 786 s each on 16 vCPUs (AMD EPYC, Intel Xeon).", "r²SCAN response to a field in VASP, 4 runs (97 to 102 atoms): 565 to 1,538 s each on 16 vCPUs (AMD EPYC, Intel Xeon).", "r²SCAN+rVV10 force constants in VASP, 4 runs (97 to 102 atoms): 450 to 543 s each on 16 vCPUs (AMD EPYC, Intel Xeon).", "r²SCAN+rVV10 elastic constants in VASP, 6 runs (97 to 102 atoms): 591 to 1,081 s each on 16 vCPUs (AMD EPYC, Intel Xeon).", "HSE06 levels in VASP, 4 runs (97 to 102 atoms): 86 to 143 s each on 16 vCPUs (AMD EPYC).", "r²SCAN optical spectrum in VASP, 4 runs (97 to 102 atoms): 434 to 539 s each on 16 vCPUs (AMD EPYC, Intel Xeon).", "r²SCAN response to a field in VASP (again, by damped steps, as the Born charges had missed their sum rule), 2 runs (97 to 102 atoms): 1,861 to 1,974 s each on 16 vCPUs (AMD EPYC)."]}